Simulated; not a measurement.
{"layers_of": "CH3C", "formula": "C2H3", "series": "Only the coverage changes.", "face": "ZrSi₂(021)", "about": "Part of a network of reactions for the thermal atomic layer deposition of ZrSi2 on itself. The slab was cut from the crystal at rev-vdW-DF2's lattice (a = 3.698, b = 14.789, c = 3.674 Å), and is 8.9 Å thick, with its lowest 56% of atoms held and Si outermost. In rev-vdW-DF2 it had the lowest surface energy, by only 2.8%, of 36 endings of 9 low-index faces that aren't polar, each in its smallest cell, at chemical potentials midway between those of the film's equilibria with its two neighbouring solids. In rev-vdW-DF2's tests of this slab with Cl, CO and an adatom, a finer k-mesh than the energies' moved an energy of adsorption by up to 0.02 eV (1.3%), a wider cell (where the site was the same) by 0.03 eV (2.3%), and more held layers by 0.10 eV (7.1%), where the percentages are of those energies' mean size. By rev-vdW-DF2's static energies this ending would take up more Si even at the film's Si-poor limit, so a lone fragment here binds to a face that would probably be partly covered.", "method": "Plane-wave PAW DFT in our DFT code. rev-vdW-DF2 made the structures and vibrations, from starts that learned potentials proposed, and r²SCAN+rVV10, optB88-vdW and RPBE are single points on those structures. optB88-vdW is close kin to rev-vdW-DF2, so their agreement shows little. RPBE has no dispersion, so it binds large fragments too weakly, to the slab and to each other. A star marks what is adsorbed. Energies are electronic, with no zero-point energy unless they say so. PET-MAD ran with D3 dispersion. The slab is Zr18Si36, with its lowest 30 atoms held, in a cell of 0.92 nm² by 25 Å, with a dipole correction. Its k-mesh is 2×2 shifted for structures and 3×3 for energies, which are extrapolated from a Gaussian smearing of 0.2 eV. Each energy had a search for lower electronic states. rev-vdW-DF2's also tested for a magnet, and the other methods have spin only where it found one. Each layer is the lowest that was found with every copy whole and touching the slab, and with no atom of the slab over about 1.8 Å from its site. It has to repeat with the cell, so an order that doesn't fit is missed. Copies may not come within bonding distance, of about 1.25 single bonds, except by metal, Si or B atoms, or as bare P. Nothing here tests a layer against breaking up, or against a compound of the film.", "known_errors": ["Against 9 binding energies of H, O and small molecules on Ru, Rh and Ir, derived from measurements, the mean absolute error was 0.33 eV (29% of the mean size) in rev-vdW-DF2, 0.49 (43%) in r²SCAN+rVV10, 0.33 (29%) in optB88-vdW and 0.29 (25%) in RPBE. In rev-vdW-DF2, all of them were too strong. RPBE's error is mostly that of NH₃ and two alkanes, which it binds too weakly or not at all. In rev-vdW-DF2, 7 differences between them of over 0.2 eV (0.61 on average) were 25% off, and 100% had the right sign. So rev-vdW-DF2 missed our pass mark (0.2 eV and 25%, with differences under 50% off and 85% right in sign). Trends between faces are barely tested. No measured case had a halogen, a precursor or a large ligand, or was on Mo or a compound.", "Against the 7 densest layers seen in vacuum on Ru and Rh, the mean absolute error was 0.10 of a layer (17% of the mean size) in rev-vdW-DF2, 0.14 (23%) in r²SCAN+rVV10, 0.10 (17%) in optB88-vdW and 0.08 (14%) in RPBE. Ours end where one more molecule binds by under 30 kT, partly at assumed temperatures, and Cl's and Br's were 56% and 31% too dense in rev-vdW-DF2, though slow sticking may limit the measured ones. Against 2 measured falls of binding with coverage on Ru, the mean absolute error was 0.18 eV (41% of the mean size) in rev-vdW-DF2, 0.15 (34%) in r²SCAN+rVV10, 0.18 (40%) in optB88-vdW and 0.07 (16%) in RPBE. So rev-vdW-DF2 met our pass mark (20% in the layers, and 0.2 eV and 50% in the falls). No measured case was of a large ligand, or on Mo or a compound.", "For 42 random fragments and faces, a search twice as long from another seed differed by 0.010 eV a copy on average over 216 counts (4% of their mean change with coverage), and 0.24 at worst, where no atom of the slab had moved by over 0.8 Å. Where one had, it was 0.037 eV a copy on average over 69 counts (11% of their mean change with coverage), and 0.23 at worst.", "In 54 random cases with no spin in the narrower cells, VASP's r²SCAN+rVV10 gave the changes in a copy's mean energy with coverage within 0.011 eV of this program's on average (2.4% of their mean size), and 0.05 eV at worst."], "search": "At each count the learned potential PET-MAD began 80 to 96 relaxations, of ordered and random arrangements and of changes to the lowest. Another learned potential also ranked the lowest, with short anneals. DFT relaxed up to 4 of each count, and a lower one may exist.", "reaction": "2 CH4(g) → CH3C* + 2.5 H2(g)", "how_to_read": "A further copy's energy is the mean for those added since the row before. Structures have z from the clean slab's highest atom, and leave out H. Distances between copies leave out H. Only the last listed copy vibrates, with everything else still, and it needn't be a typical one.", "clean_face_in_rev-vdW-DF2": {"sides_Å": [[9.95, 0.0], [-3.76, 9.21]], "repeats_of_its_smallest_cell": 3, "work_function_eV": 4.95, "highest_atoms_Å": "Si 7.22 1.83 -2.34; Si -0.66 4.90 -2.34; Si 1.40 7.97 -2.34; Si 4.32 6.01 -1.93; Si -3.57 9.08 -1.93; Si 2.26 2.94 -1.93; Zr 6.62 4.46 -1.29; Zr -1.27 7.53 -1.29; Zr 4.56 1.40 -1.29; Zr -0.40 2.49 -1.06; Zr 1.67 5.56 -1.06; Zr 3.73 8.63 -1.06; Si 3.88 4.08 -0.41; Si 5.93 7.15 -0.41; Si 1.81 1.01 -0.41; Si 7.02 1.96 0.00; Si -0.86 5.03 0.00; Si 1.20 8.10 0.00"}, "layers": [{"copies": 1, "per_nm²": 1.1, "each_further_copy_eV": {"rev-vdW-DF2": 1.46, "r²SCAN+rVV10": 1.62, "optB88-vdW": 1.47, "RPBE": 2.09, "range": "0.63 eV, 38% of their mean size (0.16 eV without RPBE)", "signs": "agree"}, "in_rev-vdW-DF2": {"copies_by_their_bonds": {"C to 2 Si and 2 Zr": 1}, "bonds_to_the_slab_Å": {"C–Si": "1.89 to 1.93", "C–Zr": "2.56"}, "mean_bader_charge_e": -1.7, "work_function_eV": 4.56, "largest_move_of_a_slab_atom_Å": 0.15, "the_last_copy's_wavenumbers_cm-1": "31 96 201 305 311 590 947 993 1030 1356 1422 1432 2908 2969 2992", "structure_Å": "C 3.27 0.03 0.41; C 3.15 0.11 1.95"}}, {"copies": 2, "per_nm²": 2.2, "each_further_copy_eV": {"rev-vdW-DF2": 1.45, "r²SCAN+rVV10": 1.64, "optB88-vdW": 1.45, "RPBE": 2.15, "range": "0.70 eV, 42% of their mean size (0.19 eV without RPBE)", "signs": "agree"}, "mean_of_all_copies_eV": {"rev-vdW-DF2": 1.46, "r²SCAN+rVV10": 1.63, "optB88-vdW": 1.46, "RPBE": 2.12}, "in_rev-vdW-DF2": {"copies_by_their_bonds": {"C to 2 Si and 2 Zr": 2}, "bonds_to_the_slab_Å": {"C–Si": "1.90 to 1.94", "C–Zr": "2.54"}, "to_the_nearest_other_copy_Å": "3.74", "mean_bader_charge_e": -1.7, "work_function_eV": 4.28, "largest_move_of_a_slab_atom_Å": 0.14, "the_last_copy's_wavenumbers_cm-1": "65 115 206 310 322 579 947 994 1027 1355 1423 1432 2910 2968 2987", "structure_Å": "C -0.50 9.22 0.40; C -0.62 9.29 1.95; C 5.34 3.12 0.40; C 5.23 3.20 1.95"}}, {"copies": 3, "per_nm²": 3.3, "each_further_copy_eV": {"rev-vdW-DF2": 1.46, "r²SCAN+rVV10": 1.65, "optB88-vdW": 1.46, "RPBE": 2.25, "range": "0.79 eV, 46% of their mean size (0.19 eV without RPBE)", "signs": "agree"}, "mean_of_all_copies_eV": {"rev-vdW-DF2": 1.46, "r²SCAN+rVV10": 1.64, "optB88-vdW": 1.46, "RPBE": 2.16}, "in_rev-vdW-DF2": {"copies_by_their_bonds": {"C to 2 Si and 2 Zr": 3}, "bonds_to_the_slab_Å": {"C–Si": "1.90 to 1.94", "C–Zr": "2.50 to 2.55"}, "to_the_nearest_other_copy_Å": "3.70", "mean_bader_charge_e": -1.7, "work_function_eV": 4.01, "largest_move_of_a_slab_atom_Å": 0.14, "the_last_copy's_wavenumbers_cm-1": "119 161 214 319 330 572 951 992 1027 1351 1428 1435 2909 2967 3002", "structure_Å": "C -0.52 9.22 0.39; C -0.63 9.27 1.94; C 7.37 6.15 0.39; C 7.25 6.20 1.94; C 5.31 3.08 0.39; C 5.19 3.13 1.94"}}, {"copies": 4, "per_nm²": 4.4, "each_further_copy_eV": {"rev-vdW-DF2": 2.09, "r²SCAN+rVV10": 2.31, "optB88-vdW": 2.02, "RPBE": 2.79, "range": "0.77 eV, 33% of their mean size (0.29 eV without RPBE)", "signs": "agree"}, "mean_of_all_copies_eV": {"rev-vdW-DF2": 1.61, "r²SCAN+rVV10": 1.81, "optB88-vdW": 1.6, "RPBE": 2.32}, "in_rev-vdW-DF2": {"copies_by_their_bonds": {"C to 2 Si and 2 Zr": 3, "C to 1 Si and 2 Zr": 1}, "bonds_to_the_slab_Å": {"C–Si": "1.80 to 1.94", "C–Zr": "2.36 to 2.61"}, "to_the_nearest_other_copy_Å": "3.55 to 3.65", "mean_bader_charge_e": -1.65, "work_function_eV": 4.03, "largest_move_of_a_slab_atom_Å": 0.26, "the_last_copy_is_bonded": "C to 2 Si and 2 Zr", "the_last_copy's_wavenumbers_cm-1": "110 162 216 320 328 578 951 990 1026 1350 1428 1434 2908 2966 3000", "structure_Å": "C 0.34 4.23 0.58; C 0.79 3.93 2.00; C 3.30 0.07 0.40; C 3.23 0.14 1.95; C 7.35 6.23 0.43; C 7.26 6.31 1.98; C 5.34 3.11 0.40; C 5.27 3.20 1.95"}}, {"copies": 5, "per_nm²": 5.5, "each_further_copy_eV": {"rev-vdW-DF2": 2.24, "r²SCAN+rVV10": 2.5, "optB88-vdW": 2.17, "RPBE": 3.01, "range": "0.84 eV, 34% of their mean size (0.33 eV without RPBE)", "signs": "agree"}, "mean_of_all_copies_eV": {"rev-vdW-DF2": 1.74, "r²SCAN+rVV10": 1.94, "optB88-vdW": 1.72, "RPBE": 2.46}, "in_rev-vdW-DF2": {"copies_by_their_bonds": {"C to 2 Si and 2 Zr": 3, "C to 1 Si and 2 Zr": 2}, "bonds_to_the_slab_Å": {"C–Si": "1.80 to 1.95", "C–Zr": "2.37 to 2.61"}, "to_the_nearest_other_copy_Å": "3.54 to 3.66", "mean_bader_charge_e": -1.63, "work_function_eV": 4.03, "largest_move_of_a_slab_atom_Å": 0.26, "the_last_copy_is_bonded": "C to 2 Si and 2 Zr", "the_last_copy's_wavenumbers_cm-1": "114 158 210 313 321 623 963 988 1031 1351 1425 1435 2902 2968 3001", "structure_Å": "C 3.27 0.01 0.39; C 3.19 0.04 1.95; C 0.33 4.22 0.59; C 0.84 3.99 2.00; C 8.22 1.16 0.59; C 8.63 0.77 1.99; C 7.34 6.21 0.43; C 7.23 6.25 1.98; C 5.25 3.08 0.43; C 5.17 3.12 1.98"}}, {"copies": 6, "per_nm²": 6.6, "each_further_copy_eV": {"rev-vdW-DF2": 2.31, "r²SCAN+rVV10": 2.54, "optB88-vdW": 2.24, "RPBE": 3.2, "range": "0.96 eV, 37% of their mean size (0.30 eV without RPBE)", "signs": "agree"}, "mean_of_all_copies_eV": {"rev-vdW-DF2": 1.84, "r²SCAN+rVV10": 2.04, "optB88-vdW": 1.8, "RPBE": 2.58}, "in_rev-vdW-DF2": {"copies_by_their_bonds": {"C to 2 Si and 2 Zr": 3, "C to 1 Si and 2 Zr": 3}, "bonds_to_the_slab_Å": {"C–Si": "1.80 to 1.89", "C–Zr": "2.36 to 2.59"}, "to_the_nearest_other_copy_Å": "3.55", "mean_bader_charge_e": -1.6, "work_function_eV": 3.91, "largest_move_of_a_slab_atom_Å": 0.25, "the_last_copy_is_bonded": "C to 1 Si and 2 Zr", "the_last_copy's_wavenumbers_cm-1": "133 136 216 277 335 503 972 986 1085 1335 1400 1429 2888 2932 2949", "structure_Å": "C -2.61 6.17 0.43; C -2.69 6.19 1.98; C 5.28 3.10 0.43; C 5.20 3.12 1.98; C 3.21 0.03 0.43; C 3.14 0.06 1.98; C 8.23 1.14 0.57; C 8.73 0.83 1.96; C 2.41 7.28 0.57; C 2.91 6.97 1.96; C 0.35 4.21 0.57; C 0.85 3.90 1.96"}}, {"copies": 7, "per_nm²": 7.6, "each_further_copy_eV": {"rev-vdW-DF2": 3.85, "r²SCAN+rVV10": 4.1, "optB88-vdW": 3.78, "RPBE": 4.84, "range": "1.06 eV, 26% of their mean size (0.32 eV without RPBE)", "signs": "agree"}, "mean_of_all_copies_eV": {"rev-vdW-DF2": 2.12, "r²SCAN+rVV10": 2.34, "optB88-vdW": 2.09, "RPBE": 2.9}, "in_rev-vdW-DF2": {"copies_by_their_bonds": {"C to 1 Si and 2 Zr": 3, "C to 2 Si and 2 Zr": 3, "C to 1 Si and 1 Zr": 1}, "bonds_to_the_slab_Å": {"C–Si": "1.79 to 1.89", "C–Zr": "2.14 to 2.60"}, "to_the_nearest_other_copy_Å": "2.81 to 3.47", "mean_bader_charge_e": -1.51, "work_function_eV": 3.75, "largest_move_of_a_slab_atom_Å": 0.36, "the_last_copy_is_bonded": "C to 1 Si and 2 Zr", "the_last_copy's_wavenumbers_cm-1": "136 173 229 267 345 493 970 994 1093 1337 1410 1435 2898 2954 2978", "structure_Å": "C 0.37 4.49 0.70; C 0.63 4.61 2.18; C 5.25 3.11 0.42; C 5.18 3.13 1.96; C 0.77 1.71 0.86; C 0.92 1.61 2.34; C 3.40 -0.02 0.45; C 3.53 -0.04 1.99; C 7.33 6.23 0.41; C 7.21 6.32 1.95; C 8.00 1.02 0.70; C 7.98 0.75 2.19; C 2.50 7.23 0.55; C 3.04 6.86 1.92"}}, {"copies": 8, "per_nm²": 8.7, "mean_of_all_copies_eV": {"rev-vdW-DF2": 2.28, "r²SCAN+rVV10": 2.48, "optB88-vdW": 2.25, "RPBE": 3.14}, "in_rev-vdW-DF2": {"copies_by_their_bonds": {"C to 2 Si and 2 Zr": 3, "C to 2 Si and 1 Zr": 2, "C to 1 Si and 2 Zr": 2, "C to 1 Zr; C to 2 Si and 2 Zr; H to 1 Zr": 1}, "bonds_to_the_slab_Å": {"C–Si": "1.79 to 1.97", "C–Zr": "2.22 to 2.76", "H–Zr": "2.30"}, "to_the_nearest_other_copy_Å": "2.80 to 3.16", "mean_bader_charge_e": -1.65, "work_function_eV": 3.66, "largest_move_of_a_slab_atom_Å": 1.15, "the_last_copy_is_bonded": "C to 2 Si and 2 Zr", "the_last_copy's_wavenumbers_cm-1": "208 274 286 312 367 696 960 975 1038 1356 1424 1445 2924 2968 3053", "structure_Å": "C -1.88 6.38 1.08; C -1.52 6.81 2.50; C 3.11 0.18 0.41; C 2.93 0.62 1.88; C 5.90 8.06 -0.25; C 5.64 8.91 0.99; C 5.21 5.01 0.78; C 5.36 4.44 2.18; C 6.00 0.69 0.59; C 5.99 0.65 2.14; C 0.68 4.29 0.52; C 1.28 3.78 1.82; C 2.15 7.10 0.62; C 2.67 6.80 2.01; C 8.01 3.25 0.61; C 8.21 3.09 2.14"}}, {"copies": 9, "per_nm²": 9.8, "mean_of_all_copies_eV": {"rev-vdW-DF2": 2.44, "r²SCAN+rVV10": 2.64, "optB88-vdW": 2.41, "RPBE": 3.35}, "in_rev-vdW-DF2": {"copies_by_their_bonds": {"C to 2 Si and 2 Zr": 5, "C to 1 Si and 2 Zr": 2, "C to 2 Si and 1 Zr": 1, "C to 1 Zr; C to 2 Si and 2 Zr; H to 1 Zr": 1}, "bonds_to_the_slab_Å": {"C–Si": "1.76 to 2.03", "C–Zr": "2.26 to 2.88", "H–Zr": "2.28"}, "to_the_nearest_other_copy_Å": "2.78 to 3.23", "mean_bader_charge_e": -1.66, "work_function_eV": 3.52, "largest_move_of_a_slab_atom_Å": 1.13, "the_last_copy_is_bonded": "C to 2 Si and 2 Zr", "the_last_copy's_wavenumbers_cm-1": "216 260 290 337 451 701 926 970 1017 1350 1439 1460 2974 3044 3069", "structure_Å": "C 6.07 0.16 0.70; C 6.27 0.22 2.24; C -0.88 9.45 0.16; C -1.17 9.38 1.70; C 4.03 6.27 0.63; C 3.81 6.39 2.13; C -2.61 5.82 0.62; C -2.93 5.90 2.13; C 7.84 2.94 0.57; C 8.05 3.07 2.06; C 3.72 2.93 0.61; C 4.30 2.79 2.00; C 6.16 8.28 -0.46; C 5.83 9.06 0.81; C 0.53 4.03 0.65; C 1.16 3.91 2.03; C 0.25 6.80 0.67; C 0.17 6.73 2.23"}}], "denser_layers": "With 10 copies PET-MAD's relaxations left no such layer: two copies came within bonding distance (32 starts). DFT didn't try that count. So the last row is where the search ended, and a real layer may saturate before or after it.", "unevenness": "In rev-vdW-DF2 these counts lie above patches of a thinner and a denser layer: 7 (0.23 eV a cell). Either the copies gather into islands, or the denser layer rebuilds the face, or the cell or the search missed a lower arrangement.", "whether_the_methods_agree_on_further_copies": {"margin_eV": 0.05, "on_each_member's_sign": {"agree": 7, "disagree": 0}, "on_each_pair's_order": {"agree": 17, "disagree": 0, "too_close_to_tell": 4}}, "doubts": ["Some of these results are doubtful; see the notes after them."], "notes_on_the_results": {"doubts": ["With 8, 9 in the cell, atoms of the slab move by up to 1.1 Å, which the listed structures don't show. So those energies include a lifting of atoms or a rebuilding of the face, which wasn't searched for itself. They can lie several eV a cell above the lowest, so no further copy's energy is listed between such a row and the next."]}, "run_times": ["a search for a fragment's layers with the learned potential PET-MAD (114 atoms): 2,019 s on 16 vCPUs (AMD EPYC).", "anneals by molecular dynamics, and relaxations with a learned potential, and not DFT, 9 runs (59 to 99 atoms): 31 to 133 s each on one shared H100.", "relaxations with a learned potential, and not DFT, 9 runs (59 to 99 atoms): 1 to 2 s each on one shared H100.", "rev-vdW-DF2 relaxation of a slab in our DFT code, 34 runs (54 to 99 atoms): 18 to 260 s each on 16 vCPUs (AMD EPYC, Intel Xeon).", "rev-vdW-DF2 single point on a slab in our DFT code, with a search for lower electronic states, 11 runs (54 to 99 atoms): 11 to 379 s each on 16 vCPUs (AMD EPYC, Intel Xeon).", "r²SCAN+rVV10 single point on a slab in our DFT code, with a search for lower electronic states, 10 runs (54 to 99 atoms): 63 to 139 s each on 16 vCPUs (AMD EPYC, Intel Xeon).", "optB88-vdW single point on a slab in our DFT code, with a search for lower electronic states, 10 runs (54 to 99 atoms): 20 to 87 s each on 16 vCPUs (AMD EPYC, Intel Xeon).", "RPBE single point on a slab in our DFT code, with a search for lower electronic states, 10 runs (54 to 99 atoms): 16 to 43 s each on 16 vCPUs (AMD EPYC, Intel Xeon).", "rev-vdW-DF2 force constants of an adsorbate by finite differences in our DFT code, 9 runs (59 to 99 atoms): 235 to 652 s each on 16 vCPUs (AMD EPYC, Intel Xeon)."]}